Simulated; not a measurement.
{"formula": "ScWMoO6", "space_group": "P-31c", "property": "Bader charges", "method": {"name": "r²SCAN+U (U = 3 eV on W and 2.7 eV on Mo), with Bader's analysis of the density", "program": "our DFT code", "known_error": "In our tests on over 100 crystals, our DFT code's and VASP's mean charges of an element differed by 0.01 e in the median, and by about 0.3 e at most, in perchlorates, where our DFT code's match a calculation with all the electrons."}, "notes": ["A Bader charge is not an oxidation state: in a salt it's usually smaller, and in an alloy it also counts how the atoms share the space.", "Our own script averages the atoms' charges, and gives any maximum of the density on a bond between two like atoms of a non-metal or metalloid to those atoms.", "The values leave out spin–orbit coupling.", "The remaining notes are on the crystal's structure and ground state.", "The gap in r²SCAN+U may be too narrow, but a U on Mo or W can also open a gap in a crystal that is really a metal.", "r²SCAN+U can choose the wrong magnetic order, or give one to a crystal that really has none."], "values": {"mean_charges_e": {"Sc": 2.1, "W": 3.18, "Mo": 2.1, "O": -1.23}, "mean_basin_volumes_Å3": {"Sc": 8.3, "W": 8.5, "Mo": 12.8, "O": 12.5}}, "structure": {"cell": {"a": 5.215, "c": 8.903}, "sites": [["Sc", "2c", "1/3", "2/3", 0.25], ["W", "2d", "2/3", "1/3", 0.25], ["Mo", "2b", 0, 0, 0], ["O", "12i", 0.0261, 0.3575, 0.6319]], "relaxed_in": "r²SCAN+U (U = 3 eV on W and 2.7 eV on Mo)", "starting_structure": "a calculated one from the Alexandria database"}, "ground_state": {"method": "r²SCAN+U", "program": "our DFT code", "energy_above_hull_meV_per_atom": 51, "magnetic_order": "antiferromagnetic"}, "run_times": {"this_property": ["Our DFT code, r²SCAN+U single point with Bader charges (18 atoms, 245 k-points, spin-polarised): 27 s on 16 vCPUs (AMD EPYC)."]}}